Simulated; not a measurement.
{"formula": "CaCd2Sb2", "space_group": "P-3m1", "property": "Mössbauer parameters", "of": {"nucleus": "121Sb"}, "method": {"name": "r²SCAN+rVV10", "program": "dft", "known_error": "These runs use's own PAW data, which differ from the ground state's."}, "notes": ["The parameters are for atoms at rest. Velocities are for the γ ray of 37.13 keV. The coupling is eQVzz, for the ground level's tabulated quadrupole moment Q of −543 mb (Stone, IAEA, INDC(NDS)-0833, 2021).", "Spin–orbit coupling is left out, which can move the gradients at and beside Sb. In our tests it moved some heavy elements' by next to nothing, and Bi's in Bi₂Se₃ by over half.", "The remaining notes are on the crystal's structure and ground state.", "Without spin–orbit coupling, a narrow gap in r²SCAN+rVV10 of a compound of Sb, Te, Hg or Tl can be too wide as well as too narrow.", "With spin–orbit coupling a gap in r²SCAN+rVV10 is usually too narrow, so it needn't be nearer the real one than the gap without."], "structure": {"cell": {"a": 4.656, "c": 7.568}, "sites": [["Ca", "1a", 0, 0, 0], ["Cd", "2d", "1/3", "2/3", 0.3706], ["Sb", "2d", "1/3", "2/3", 0.7633]], "relaxed_in": "r²SCAN+rVV10", "starting_structure": "a measured one from the Crystallography Open Database"}, "values": {"sites": {"Sb": {"isomer_shift_mm_per_s": 0.94, "quadrupole_coupling_mm_per_s": -0.54, "Vzz_1e21_V_per_m2": 1.23, "asymmetry": 0, "Vzz_axis": "along c (towards a neighbouring Cd)"}}}, "ground_state": {"method": "r²SCAN+rVV10", "program": "dft", "energy_above_hull_meV_per_atom": 0, "magnetic_order": "none"}, "notes_on_the_results": {"notes": ["By Löwdin's projections in the DFT code, Sb's valence shell holds 1.72 s and 4.51 p electrons, of which the p orbital along the axis of Vzz holds 1.50 electrons, and the two across it 1.50 each on average. These counts move charge from anions to cations, so they compare only between sites with like neighbours, and to about 0.03 electron. In our tests an imbalance of under 0.2 electron followed the gradient poorly. In a few test crystals an s electron was worth about −19 mm/s of shift, and a p electron +1.", "The isomer shift is against InSb, from the density at the nucleus by a straight line that is fitted to the measured shifts of 16 sites. How well it ranks similar crystals hasn't been tested."]}, "run_times": {"this_property": ["r²SCAN+rVV10 single point with electric field gradients (5 atoms, 3,300 k-points): 54 s on 4 vCPUs (Intel Xeon).", "r²SCAN+rVV10 single point with electric field gradients on a coarser k-mesh as a check (5 atoms, 1,728 k-points): 54 s on 4 vCPUs (Intel Xeon).", "r²SCAN+rVV10 single point (5 atoms, 320 k-points): 12 s on 4 vCPUs (AMD EPYC).", "Together these used 8.0 vCPU-minutes."]}}